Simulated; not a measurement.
{"material": "amorphous Ga₅₂In₃₅W₁₃ oxide", "family": "amorphous oxide semiconductors", "design": {"base": "Ga", "second": "In", "second_percent": 35, "third": "W", "third_percent": 13, "fourth": null, "fourth_percent": 0}, "nominal_atomic_percent": {"Ga": 19.29, "In": 12.99, "O": 62.89, "W": 4.82}, "method": "One cell of this glass, which learned potentials quenched from the melt and DFT then relaxed. One cell's values scatter about the glass's. Springs kept the hot anions from pairing. So fast a quench leaves more disorder than a real glass has, and the composition may really crystallise or unmix. VASP then calculated the cells in r²SCAN+rVV10 at one k-point, without spin. A cell counts as relaxed if no force is over 0.15 eV/Å. A learned potential proposes how the ions follow a strain or a field, and directions in which it slides are pinned. That can leave one cell's modulus a fifth too high. The moduli are Voigt's averages, an upper bound. Neighbours are counted within 1.32 times the cation's usual distance to its three nearest anions, and their means are over the cations. The mean bond length averages each kind of bond's median. The formation energy is from the elements' crystals and molecules, whose runs had their own cutoff and k-meshes, with no correction. The electrons' responses are plain r²SCAN's. The spectrum is of independent electrons on a finer mesh, with the empty bands raised by HSE06's shift. Tauc's line is fitted where α is 30,000 to 200,000 per cm, and no gap is given where it ends well below the cells' lowest transitions. The index is at 633 nm, from ε∞ in a finite field, with that spectrum's dispersion.", "check_against_measurements": {"summary": "Against measurements on dense films and bulk glasses of oxides and oxynitrides, this method's mean error, and its root-mean-square error in a change, were: density 1% low and 5% (45 cases); Young's modulus 18% low and 21% (29 cases); index 1% high and 3% (34 cases); dielectric constant κ 3% low and 37% (76 cases); Tauc gap 13% low and 23% (31 cases, and 1 with no value). Over amorphous materials of all sorts, they were 1% high and 2% for 50 bond lengths, and 1% high and 13% for 53 coordination numbers. No formation energy or thermal conductivity was compared.", "properties": {"density": {"bar": "met", "least_change_taken_as_resolved": "12%"}, "Young's modulus": {"bar": "missed, with an error in a change of 21% (23% among films), against a bar of 11% and 64% for predicting no change", "least_change_taken_as_resolved": "26%"}, "refractive index": {"bar": "missed, with an error in a change of 4.1% among films, against a bar of 3.5% and 19% for predicting no change", "least_change_taken_as_resolved": "7%"}, "dielectric constant κ": {"bar": "missed, with an error in a change of 37% (45% among films), against a bar of 15% and 90% for predicting no change", "least_change_taken_as_resolved": "57%"}, "mean bond length": {"bar": "missed, with an error in a change of 2.7% among films, against a bar of 2% and 22% for predicting no change", "least_change_taken_as_resolved": "4%"}, "mean coordination number": {"bar": "missed, with an error in a change of 13% (15% among films), against a bar of 10% and 69% for predicting no change", "least_change_taken_as_resolved": "17%"}}}, "atoms_in_the_cell": {"Ga": 19, "In": 13, "O": 60, "W": 4}, "density_g_per_cm3": 6.407, "youngs_modulus_gpa": 119.106, "mean_coordination": 5.167, "mean_bond_length_angstrom": 2.007, "formation_energy_ev_per_atom": -1.977, "static_dielectric_constant": 18.028, "refractive_index": 2.055, "tauc_gap_ev": 3.697, "bulk_modulus_gpa": 107.33, "shear_modulus_gpa": 45.286, "electronic_dielectric_constant": 4.036, "hse06_gap_between_levels_at_gamma_ev": 3.185, "failures": [], "structure_from_the_learned_potential": {"cubic_cell_side_angstrom": 10.578, "positions_angstrom": {"Ga": [[0.569, 1.005, 4.95], [0.669, 3.487, 8.359], [3.651, 0.011, 10.189], [3.239, 10.536, 5.663], [5.51, 2.41, 10.085], [9.402, 3.857, 6.286], [3.53, 4.83, 4.207], [8.472, 1.677, 9.004], [2.344, 5.667, 10.019], [3.4, 5.215, 7.225], [9.32, 6.738, 4.439], [6.363, 3.467, 7.346], [6.894, 5.028, 4.406], [3.473, 2.211, 7.574], [5.628, 0.1, 2.17], [6.862, 9.145, 9.74], [0.718, 6.716, 2.001], [5.67, 2.349, 4.702], [3.591, 6.839, 1.648]], "In": [[2.225, 7.269, 5.188], [3.209, 2.071, 2.452], [0.961, 10.47, 8.122], [7.543, 7.757, 1.901], [9.485, 5.368, 0.064], [1.984, 9.804, 2.613], [4.155, 8.282, 8.489], [7.724, 2.507, 1.974], [7.178, 6.611, 7.273], [5.234, 8.092, 4.407], [0.336, 3.923, 3.545], [9.898, 9.256, 0.035], [6.388, 10.422, 7.007]], "O": [[2.002, 0.903, 3.743], [0.48, 10.575, 1.203], [6.503, 9.648, 5.07], [0.071, 3.53, 10.135], [0.013, 4.985, 7.36], [2.423, 5.131, 5.636], [1.899, 2.204, 0.757], [1.686, 1.979, 7.953], [1.137, 7.535, 6.902], [7.477, 0.132, 8.754], [6.419, 1.896, 6.306], [3.9, 6.717, 10.049], [8.738, 1.987, 0.289], [3.264, 9.074, 4.485], [8.625, 0.128, 6.035], [8.558, 8.433, 3.844], [10.132, 2.361, 2.259], [4.897, 1.301, 3.434], [9.576, 4.932, 4.771], [5.144, 4.147, 4.579], [0.531, 7.14, 3.857], [10.263, 0.745, 9.55], [7.477, 4.663, 0.55], [9.772, 7.44, 1.077], [2.427, 3.762, 3.237], [2.209, 5.616, 1.259], [4.533, 3.75, 7.396], [2.431, 9.588, 9.28], [6.898, 2.799, 8.954], [5.07, 9.445, 10.072], [6.825, 7.243, 10.525], [7.499, 0.578, 3.075], [0.667, 6.382, 9.513], [1.374, 10.404, 6.127], [10.299, 5.115, 1.973], [6.058, 1.521, 1.004], [3.802, 6.97, 6.932], [2.378, 4.503, 8.622], [3.641, 0.184, 1.465], [4.184, 1.507, 9.196], [10.07, 10.531, 3.877], [4.857, 4.016, 0.118], [2.127, 8.055, 1.68], [7.536, 4.521, 6.382], [6.432, 8.405, 8.015], [3.666, 6.614, 3.637], [7.268, 3.239, 3.795], [10.578, 2.675, 5.225], [3.726, 1.715, 5.815], [9.132, 7.105, 6.384], [4.303, 9.923, 7.064], [7.941, 9.483, 0.646], [6.019, 5.507, 8.71], [5.281, 6.134, 1.638], [10.204, 8.715, 8.611], [5.736, 8.859, 2.485], [7.858, 6.149, 3.23], [6.261, 6.584, 5.362], [9.473, 2.684, 7.775], [8.761, 6.311, 8.833]], "W": [[5.963, 5.538, 10.549], [0.147, 1.822, 0.627], [10.351, 6.908, 7.891], [8.332, 10.159, 4.379]]}}, "structure_relaxed_by_dft": {"cubic_cell_side_angstrom": 10.536, "positions_angstrom": {"Ga": [[0.365, 0.929, 5.037], [0.607, 3.461, 8.321], [3.569, 10.479, 10.204], [3.129, 0.09, 5.427], [5.438, 2.378, 10.1], [9.363, 3.844, 6.203], [3.49, 4.782, 4.262], [8.436, 1.681, 8.997], [2.428, 5.599, 9.988], [3.353, 5.208, 7.202], [9.281, 6.726, 4.349], [6.365, 3.564, 7.41], [6.845, 5.017, 4.419], [3.405, 2.262, 7.629], [5.499, 0.056, 2.192], [6.8, 9.071, 9.691], [0.735, 6.711, 1.9], [5.61, 2.337, 4.795], [3.573, 6.915, 1.906]], "In": [[2.137, 7.246, 5.166], [3.185, 1.99, 2.482], [0.886, 10.38, 8.086], [7.257, 7.654, 1.941], [9.345, 5.363, 0.105], [1.649, 9.726, 2.771], [4.139, 8.258, 8.312], [7.666, 2.566, 1.991], [7.251, 6.648, 7.195], [5.11, 8.237, 4.782], [0.396, 3.907, 3.526], [9.718, 9.234, 0.066], [6.336, 10.479, 7.027]], "O": [[2.012, 0.938, 3.876], [0.47, 10.524, 1.125], [6.855, 9.583, 5.215], [0.016, 3.52, 10.109], [0.016, 4.999, 7.313], [2.31, 5.071, 5.641], [1.907, 2.191, 0.757], [1.625, 1.941, 7.941], [1.202, 7.584, 6.949], [7.513, 0.075, 8.712], [6.488, 1.935, 6.361], [4.038, 6.503, 9.648], [8.662, 1.941, 0.346], [3.08, 9.034, 4.369], [9.052, 0.371, 5.778], [8.558, 8.373, 3.646], [10.108, 2.335, 2.276], [4.861, 1.187, 3.568], [9.593, 4.947, 4.714], [5.115, 4.148, 4.662], [0.542, 7.144, 3.769], [10.181, 0.783, 9.499], [7.34, 4.645, 0.557], [9.717, 7.387, 1.019], [2.471, 3.749, 3.177], [2.312, 5.661, 1.258], [4.51, 3.77, 7.424], [2.495, 9.525, 9.073], [6.837, 2.726, 8.976], [4.999, 9.346, 10.007], [6.806, 7.188, 10.388], [7.622, 0.574, 3.044], [0.757, 6.373, 9.469], [1.376, 10.352, 6.13], [10.33, 5.075, 1.922], [5.939, 1.558, 1.121], [3.815, 6.934, 6.749], [2.333, 4.415, 8.586], [3.587, 0.133, 1.507], [4.165, 1.424, 9.168], [10.278, 10.211, 3.738], [4.76, 4.025, 0.074], [2.128, 8.098, 1.655], [7.533, 4.531, 6.316], [6.366, 8.379, 7.949], [3.681, 6.574, 3.753], [7.201, 3.204, 3.828], [0.032, 2.693, 5.208], [3.808, 1.73, 5.907], [9.177, 7.143, 6.317], [4.44, 9.646, 6.525], [7.762, 9.418, 0.723], [6.19, 5.366, 8.569], [5.231, 6.268, 1.538], [10.12, 8.699, 8.613], [5.631, 8.835, 2.726], [7.804, 6.045, 3.168], [6.312, 6.658, 5.321], [9.382, 2.73, 7.749], [8.759, 6.33, 8.801]], "W": [[5.842, 5.545, 10.382], [0.142, 1.832, 0.62], [10.371, 6.868, 7.89], [8.419, 10.086, 4.286]]}}, "run_times": ["melt and quench on the learned potential PET-MAD-S 1.6 (with VASP's single points, to correct its pressure), 6 runs (96 to 100 atoms): 2,846 to 4,047 s each on 16 vCPUs (AMD EPYC, Intel Xeon).", "r²SCAN+rVV10 relaxation in VASP, 6 runs (96 to 100 atoms): 2,800 to 11,835 s each on 16 vCPUs (AMD EPYC, Intel Xeon).", "r²SCAN response to a field in VASP, 4 runs (96 to 100 atoms): 2,089 to 4,163 s each on 16 vCPUs (AMD EPYC, Intel Xeon).", "r²SCAN+rVV10 force constants in VASP, 4 runs (96 to 100 atoms): 1,088 to 1,925 s each on 16 vCPUs (AMD EPYC, Intel Xeon).", "r²SCAN+rVV10 elastic constants in VASP, 6 runs (96 to 100 atoms): 2,641 to 4,323 s each on 16 vCPUs (AMD EPYC, Intel Xeon).", "HSE06 levels in VASP, 4 runs (96 to 100 atoms): 291 to 392 s each on 16 vCPUs (AMD EPYC, Intel Xeon).", "r²SCAN optical spectrum in VASP, 4 runs (96 to 100 atoms): 1,449 to 3,203 s each on 16 vCPUs (AMD EPYC, Intel Xeon)."]}